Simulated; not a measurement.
{"series": "Core levels after adsorption of SiH3(NiPr2) on Ru(0001)", "what_changes": "how the surface is ended", "about": "These values are gathered from the members' own records, and the series may have further members that aren't given here. A pair of members is compared in the methods that have both. The methods disagree on it if two put it in opposite orders, each by more than any stated margin, and it's otherwise too close to tell if one is within that margin. Signs are counted likewise. A percentage is null where the mean size is within the margin. Agreement between methods doesn't show that they're right.", "quantities": [{"quantity": "Si 2p3/2 binding energy from the Fermi level, in eV", "methods_and_checks": ["Plane-wave PAW DFT in VASP 6.6.1, as the difference of total energies with and without a core hole, corrected on a surface for the hole's periodic images. Each functional takes the same structure, which r²SCAN+rVV10 in our DFT code relaxed, mostly from a learned potential's proposal. Each element's binding energies are tied to one measured line, so the functionals' agreement on their size shows little, and it's their changes between members that test them. The runs have a frozen core, and on our test molecules r²SCAN's 2p shifts of Al, Si, P and S were on average 6 to 7% larger than all-electron PySCF's, by up to 0.6 eV, and some metals' were off by as large a share or more. A small shift whose initial- and final-state parts nearly cancel can be off by a larger one. A member with unlike atoms of an element gives the sort that its note names. Unless the quantity names an element, that atom can be of another element from one member to the next, as the one that binds comes first. Outside metals each face has its own zero, its vacuum level, so a change of binding energy between faces includes that of their potentials, and spectra wouldn't show it as it stands. Members can differ in their site and coverage, and their own records have the known errors."], "members": [{"member": "bare Ru(0001)", "note": "2p3/2 of Si in SiH3(NiPr2), bonded to 3 H and N; its own record has a doubt; its sort is unchecked against measurements. With a hole in every cell the work function is under 2 eV, so the species probably draws too many electrons.", "r²SCAN": 101.04, "RPBE": 101.05, "PBEsol": 100.88}, {"member": "Ru(0001), with a quarter layer of O in hcp hollows (2×2)", "note": "2p3/2 of Si in SiH3(NiPr2), bonded to 3 H and N, and to Ru of the surface; its sort is unchecked against measurements", "r²SCAN": 100.53, "RPBE": 100.55, "PBEsol": 100.47}], "agreement": {"margin": 0.1, "all methods": {"on_each_member's_sign": {"agree": 2, "disagree": 0}, "on_each_pair's_order": {"agree": 1, "disagree": 0}}, "RPBE against r²SCAN": {"on_each_member's_sign": {"agree": 2, "disagree": 0}, "on_each_pair's_order": {"agree": 1, "disagree": 0}, "mean_difference": 0.015, "mean_absolute_difference_as_percent_of_the_mean_size": 0.0, "mean_absolute_difference_in_changes_between_members_as_percent_of_their_mean_size": 2.0}, "PBEsol against r²SCAN": {"on_each_member's_sign": {"agree": 2, "disagree": 0}, "on_each_pair's_order": {"agree": 1, "disagree": 0}, "mean_difference": -0.11, "mean_absolute_difference_as_percent_of_the_mean_size": 0.1, "mean_absolute_difference_in_changes_between_members_as_percent_of_their_mean_size": 19.6}}}, {"quantity": "shift from free SiH3(NiPr2)'s Si bonded to 3 H and N, in eV", "methods_and_checks": ["Plane-wave PAW DFT in VASP 6.6.1, as the difference of total energies with and without a core hole, corrected on a surface for the hole's periodic images. Each functional takes the same structure, which r²SCAN+rVV10 in our DFT code relaxed, mostly from a learned potential's proposal. Each element's binding energies are tied to one measured line, so the functionals' agreement on their size shows little, and it's their changes between members that test them. The runs have a frozen core, and on our test molecules r²SCAN's 2p shifts of Al, Si, P and S were on average 6 to 7% larger than all-electron PySCF's, by up to 0.6 eV, and some metals' were off by as large a share or more. A small shift whose initial- and final-state parts nearly cancel can be off by a larger one. A member with unlike atoms of an element gives the sort that its note names. Unless the quantity names an element, that atom can be of another element from one member to the next, as the one that binds comes first. Outside metals each face has its own zero, its vacuum level, so a change of binding energy between faces includes that of their potentials, and spectra wouldn't show it as it stands. Members can differ in their site and coverage, and their own records have the known errors."], "members": [{"member": "bare Ru(0001)", "note": "2p3/2 of Si in SiH3(NiPr2), bonded to 3 H and N; counted from free SiH3(NiPr2)'s Si bonded to 3 H and N; its own record has a doubt; its sort is unchecked against measurements. With a hole in every cell the work function is under 2 eV, so the species probably draws too many electrons.", "r²SCAN": -0.33, "RPBE": -0.44, "PBEsol": -0.33}, {"member": "Ru(0001), with a quarter layer of O in hcp hollows (2×2)", "note": "2p3/2 of Si in SiH3(NiPr2), bonded to 3 H and N, and to Ru of the surface; counted from free SiH3(NiPr2)'s Si bonded to 3 H and N; its sort is unchecked against measurements", "r²SCAN": -0.67, "RPBE": -0.77, "PBEsol": -0.61}], "agreement": {"margin": 0.1, "all methods": {"on_each_member's_sign": {"agree": 2, "disagree": 0}, "on_each_pair's_order": {"agree": 1, "disagree": 0}}, "RPBE against r²SCAN": {"on_each_member's_sign": {"agree": 2, "disagree": 0}, "on_each_pair's_order": {"agree": 1, "disagree": 0}, "mean_difference": -0.105, "mean_absolute_difference_as_percent_of_the_mean_size": 21.0, "mean_absolute_difference_in_changes_between_members_as_percent_of_their_mean_size": 2.9}, "PBEsol against r²SCAN": {"on_each_member's_sign": {"agree": 2, "disagree": 0}, "on_each_pair's_order": {"agree": 1, "disagree": 0}, "mean_difference": 0.03, "mean_absolute_difference_as_percent_of_the_mean_size": 6.0, "mean_absolute_difference_in_changes_between_members_as_percent_of_their_mean_size": 17.6}}}, {"quantity": "N 1s binding energy from the Fermi level, in eV", "methods_and_checks": ["Plane-wave PAW DFT in VASP 6.6.1, as the difference of total energies with and without a core hole, corrected on a surface for the hole's periodic images. Each functional takes the same structure, which r²SCAN+rVV10 in our DFT code relaxed, mostly from a learned potential's proposal. Each element's binding energies are tied to one measured line, so the functionals' agreement on their size shows little, and it's their changes between members that test them. The runs have a frozen core, and on our test molecules r²SCAN's 2p shifts of Al, Si, P and S were on average 6 to 7% larger than all-electron PySCF's, by up to 0.6 eV, and some metals' were off by as large a share or more. A small shift whose initial- and final-state parts nearly cancel can be off by a larger one. A member with unlike atoms of an element gives the sort that its note names. Unless the quantity names an element, that atom can be of another element from one member to the next, as the one that binds comes first. Outside metals each face has its own zero, its vacuum level, so a change of binding energy between faces includes that of their potentials, and spectra wouldn't show it as it stands. Members can differ in their site and coverage, and their own records have the known errors."], "members": [{"member": "bare Ru(0001)", "note": "1s of N in SiH3(NiPr2), bonded to 2 C and Si; its sort is unchecked against measurements", "r²SCAN": 398.22, "RPBE": 398.23, "PBEsol": 398.26}, {"member": "Ru(0001), with a quarter layer of O in hcp hollows (2×2)", "note": "1s of N in SiH3(NiPr2), bonded to 2 C and Si; its own record has a doubt; its sort is unchecked against measurements. With a hole in every cell the work function is under 2 eV, so the species probably draws too many electrons.", "r²SCAN": 398.01, "RPBE": 398.09, "PBEsol": 398.14}], "agreement": {"margin": 0.1, "all methods": {"on_each_member's_sign": {"agree": 2, "disagree": 0}, "on_each_pair's_order": {"agree": 1, "disagree": 0}}, "RPBE against r²SCAN": {"on_each_member's_sign": {"agree": 2, "disagree": 0}, "on_each_pair's_order": {"agree": 1, "disagree": 0}, "mean_difference": 0.045, "mean_absolute_difference_as_percent_of_the_mean_size": 0.0, "mean_absolute_difference_in_changes_between_members_as_percent_of_their_mean_size": 33.3}, "PBEsol against r²SCAN": {"on_each_member's_sign": {"agree": 2, "disagree": 0}, "on_each_pair's_order": {"agree": 1, "disagree": 0}, "mean_difference": 0.085, "mean_absolute_difference_as_percent_of_the_mean_size": 0.0, "mean_absolute_difference_in_changes_between_members_as_percent_of_their_mean_size": 42.9}}}, {"quantity": "shift from free SiH3(NiPr2)'s N bonded to 2 C and Si, in eV", "methods_and_checks": ["Plane-wave PAW DFT in VASP 6.6.1, as the difference of total energies with and without a core hole, corrected on a surface for the hole's periodic images. Each functional takes the same structure, which r²SCAN+rVV10 in our DFT code relaxed, mostly from a learned potential's proposal. Each element's binding energies are tied to one measured line, so the functionals' agreement on their size shows little, and it's their changes between members that test them. The runs have a frozen core, and on our test molecules r²SCAN's 2p shifts of Al, Si, P and S were on average 6 to 7% larger than all-electron PySCF's, by up to 0.6 eV, and some metals' were off by as large a share or more. A small shift whose initial- and final-state parts nearly cancel can be off by a larger one. A member with unlike atoms of an element gives the sort that its note names. Unless the quantity names an element, that atom can be of another element from one member to the next, as the one that binds comes first. Outside metals each face has its own zero, its vacuum level, so a change of binding energy between faces includes that of their potentials, and spectra wouldn't show it as it stands. Members can differ in their site and coverage, and their own records have the known errors."], "members": [{"member": "bare Ru(0001)", "note": "1s of N in SiH3(NiPr2), bonded to 2 C and Si; counted from free SiH3(NiPr2)'s N bonded to 2 C and Si; its sort is unchecked against measurements", "r²SCAN": -0.36, "RPBE": -0.49, "PBEsol": -0.37}, {"member": "Ru(0001), with a quarter layer of O in hcp hollows (2×2)", "note": "1s of N in SiH3(NiPr2), bonded to 2 C and Si; counted from free SiH3(NiPr2)'s N bonded to 2 C and Si; its own record has a doubt; its sort is unchecked against measurements. With a hole in every cell the work function is under 2 eV, so the species probably draws too many electrons.", "r²SCAN": -0.41, "RPBE": -0.48, "PBEsol": -0.36}], "agreement": {"margin": 0.1, "all methods": {"on_each_member's_sign": {"agree": 2, "disagree": 0}, "on_each_pair's_order": {"agree": 0, "disagree": 0, "too_close_to_tell": 1}}, "RPBE against r²SCAN": {"on_each_member's_sign": {"agree": 2, "disagree": 0}, "on_each_pair's_order": {"agree": 0, "disagree": 0, "too_close_to_tell": 1}, "mean_difference": -0.1, "mean_absolute_difference_as_percent_of_the_mean_size": 26.0, "mean_absolute_difference_in_changes_between_members_as_percent_of_their_mean_size": null}, "PBEsol against r²SCAN": {"on_each_member's_sign": {"agree": 2, "disagree": 0}, "on_each_pair's_order": {"agree": 0, "disagree": 0, "too_close_to_tell": 1}, "mean_difference": 0.02, "mean_absolute_difference_as_percent_of_the_mean_size": 7.8, "mean_absolute_difference_in_changes_between_members_as_percent_of_their_mean_size": null}}}, {"quantity": "C 1s binding energy from the Fermi level, in eV", "methods_and_checks": ["Plane-wave PAW DFT in VASP 6.6.1, as the difference of total energies with and without a core hole, corrected on a surface for the hole's periodic images. Each functional takes the same structure, which r²SCAN+rVV10 in our DFT code relaxed, mostly from a learned potential's proposal. Each element's binding energies are tied to one measured line, so the functionals' agreement on their size shows little, and it's their changes between members that test them. The runs have a frozen core, and on our test molecules r²SCAN's 2p shifts of Al, Si, P and S were on average 6 to 7% larger than all-electron PySCF's, by up to 0.6 eV, and some metals' were off by as large a share or more. A small shift whose initial- and final-state parts nearly cancel can be off by a larger one. A member with unlike atoms of an element gives the sort that its note names. Unless the quantity names an element, that atom can be of another element from one member to the next, as the one that binds comes first. Outside metals each face has its own zero, its vacuum level, so a change of binding energy between faces includes that of their potentials, and spectra wouldn't show it as it stands. Members can differ in their site and coverage, and their own records have the known errors."], "members": [{"member": "bare Ru(0001)", "note": "1s of C in SiH3(NiPr2), bonded to H, N and 2 C; the mean of 1 at 285.40 and 1 at 285.35 in r²SCAN; its sort is unchecked against measurements", "r²SCAN": 285.37, "RPBE": 285.34, "PBEsol": 285.32}, {"member": "Ru(0001), with a quarter layer of O in hcp hollows (2×2)", "note": "1s of C in SiH3(NiPr2), bonded to H, N and 2 C; its own record has a doubt; its sort is unchecked against measurements. With a hole in every cell the work function is under 2 eV, so the species probably draws too many electrons.", "r²SCAN": 285.71, "RPBE": 285.77, "PBEsol": 285.72}], "agreement": {"margin": 0.1, "all methods": {"on_each_member's_sign": {"agree": 2, "disagree": 0}, "on_each_pair's_order": {"agree": 1, "disagree": 0}}, "RPBE against r²SCAN": {"on_each_member's_sign": {"agree": 2, "disagree": 0}, "on_each_pair's_order": {"agree": 1, "disagree": 0}, "mean_difference": 0.015, "mean_absolute_difference_as_percent_of_the_mean_size": 0.0, "mean_absolute_difference_in_changes_between_members_as_percent_of_their_mean_size": 26.5}, "PBEsol against r²SCAN": {"on_each_member's_sign": {"agree": 2, "disagree": 0}, "on_each_pair's_order": {"agree": 1, "disagree": 0}, "mean_difference": -0.02, "mean_absolute_difference_as_percent_of_the_mean_size": 0.0, "mean_absolute_difference_in_changes_between_members_as_percent_of_their_mean_size": 17.6}}}, {"quantity": "shift from free SiH3(NiPr2)'s C bonded to H, N and 2 C, in eV", "methods_and_checks": ["Plane-wave PAW DFT in VASP 6.6.1, as the difference of total energies with and without a core hole, corrected on a surface for the hole's periodic images. Each functional takes the same structure, which r²SCAN+rVV10 in our DFT code relaxed, mostly from a learned potential's proposal. Each element's binding energies are tied to one measured line, so the functionals' agreement on their size shows little, and it's their changes between members that test them. The runs have a frozen core, and on our test molecules r²SCAN's 2p shifts of Al, Si, P and S were on average 6 to 7% larger than all-electron PySCF's, by up to 0.6 eV, and some metals' were off by as large a share or more. A small shift whose initial- and final-state parts nearly cancel can be off by a larger one. A member with unlike atoms of an element gives the sort that its note names. Unless the quantity names an element, that atom can be of another element from one member to the next, as the one that binds comes first. Outside metals each face has its own zero, its vacuum level, so a change of binding energy between faces includes that of their potentials, and spectra wouldn't show it as it stands. Members can differ in their site and coverage, and their own records have the known errors."], "members": [{"member": "bare Ru(0001)", "note": "1s of C in SiH3(NiPr2), bonded to H, N and 2 C; the mean of 1 at -0.95 and 1 at -0.92 in r²SCAN; counted from free SiH3(NiPr2)'s C bonded to H, N and 2 C (the one at 291.40 eV in r²SCAN, 1.47, 1.53 and 1.53 Å from its heavy neighbours) and free SiH3(NiPr2)'s C bonded to H, N and 2 C; its sort is unchecked against measurements", "r²SCAN": -0.94, "RPBE": -1.07, "PBEsol": -0.93}, {"member": "Ru(0001), with a quarter layer of O in hcp hollows (2×2)", "note": "1s of C in SiH3(NiPr2), bonded to H, N and 2 C; counted from free SiH3(NiPr2)'s C bonded to H, N and 2 C; its own record has a doubt; its sort is unchecked against measurements. With a hole in every cell the work function is under 2 eV, so the species probably draws too many electrons.", "r²SCAN": -0.44, "RPBE": -0.49, "PBEsol": -0.4}], "agreement": {"margin": 0.1, "all methods": {"on_each_member's_sign": {"agree": 2, "disagree": 0}, "on_each_pair's_order": {"agree": 1, "disagree": 0}}, "RPBE against r²SCAN": {"on_each_member's_sign": {"agree": 2, "disagree": 0}, "on_each_pair's_order": {"agree": 1, "disagree": 0}, "mean_difference": -0.09, "mean_absolute_difference_as_percent_of_the_mean_size": 13.0, "mean_absolute_difference_in_changes_between_members_as_percent_of_their_mean_size": 16.0}, "PBEsol against r²SCAN": {"on_each_member's_sign": {"agree": 2, "disagree": 0}, "on_each_pair's_order": {"agree": 1, "disagree": 0}, "mean_difference": 0.025, "mean_absolute_difference_as_percent_of_the_mean_size": 3.6, "mean_absolute_difference_in_changes_between_members_as_percent_of_their_mean_size": 6.0}}}, {"quantity": "shift from free SiH3(NiPr2)'s C bonded to 3 H and C, in eV", "methods_and_checks": ["Plane-wave PAW DFT in VASP 6.6.1, as the difference of total energies with and without a core hole, corrected on a surface for the hole's periodic images. Each functional takes the same structure, which r²SCAN+rVV10 in our DFT code relaxed, mostly from a learned potential's proposal. Each element's binding energies are tied to one measured line, so the functionals' agreement on their size shows little, and it's their changes between members that test them. The runs have a frozen core, and on our test molecules r²SCAN's 2p shifts of Al, Si, P and S were on average 6 to 7% larger than all-electron PySCF's, by up to 0.6 eV, and some metals' were off by as large a share or more. A small shift whose initial- and final-state parts nearly cancel can be off by a larger one. A member with unlike atoms of an element gives the sort that its note names. Unless the quantity names an element, that atom can be of another element from one member to the next, as the one that binds comes first. Outside metals each face has its own zero, its vacuum level, so a change of binding energy between faces includes that of their potentials, and spectra wouldn't show it as it stands. Members can differ in their site and coverage, and their own records have the known errors."], "members": [{"member": "bare Ru(0001)", "note": "1s of C in SiH3(NiPr2), bonded to 3 H and C; counted from free SiH3(NiPr2)'s C bonded to 3 H and C; its sort is unchecked against measurements", "r²SCAN": -1.11, "RPBE": -1.23, "PBEsol": -1.11}, {"member": "Ru(0001), with a quarter layer of O in hcp hollows (2×2)", "note": "1s of C in SiH3(NiPr2), bonded to 3 H and C; counted from free SiH3(NiPr2)'s C bonded to 3 H and C; its own record has a doubt; its sort is unchecked against measurements. With a hole in every cell the work function is under 2 eV, so the species probably draws too many electrons.", "r²SCAN": -0.74, "RPBE": -0.79, "PBEsol": -0.71}], "agreement": {"margin": 0.1, "all methods": {"on_each_member's_sign": {"agree": 2, "disagree": 0}, "on_each_pair's_order": {"agree": 1, "disagree": 0}}, "RPBE against r²SCAN": {"on_each_member's_sign": {"agree": 2, "disagree": 0}, "on_each_pair's_order": {"agree": 1, "disagree": 0}, "mean_difference": -0.085, "mean_absolute_difference_as_percent_of_the_mean_size": 9.2, "mean_absolute_difference_in_changes_between_members_as_percent_of_their_mean_size": 18.9}, "PBEsol against r²SCAN": {"on_each_member's_sign": {"agree": 2, "disagree": 0}, "on_each_pair's_order": {"agree": 1, "disagree": 0}, "mean_difference": 0.015, "mean_absolute_difference_as_percent_of_the_mean_size": 1.6, "mean_absolute_difference_in_changes_between_members_as_percent_of_their_mean_size": 8.1}}}, {"quantity": "shift from the substrate's own line, of a surface atom that the species has changed, in eV", "methods_and_checks": ["Plane-wave PAW DFT in VASP 6.6.1, as the difference of total energies with and without a core hole, corrected on a surface for the hole's periodic images. Each functional takes the same structure, which r²SCAN+rVV10 in our DFT code relaxed, mostly from a learned potential's proposal. Each element's binding energies are tied to one measured line, so the functionals' agreement on their size shows little, and it's their changes between members that test them. The runs have a frozen core, and on our test molecules r²SCAN's 2p shifts of Al, Si, P and S were on average 6 to 7% larger than all-electron PySCF's, by up to 0.6 eV, and some metals' were off by as large a share or more. A small shift whose initial- and final-state parts nearly cancel can be off by a larger one. A member with unlike atoms of an element gives the sort that its note names. Unless the quantity names an element, that atom can be of another element from one member to the next, as the one that binds comes first. Outside metals each face has its own zero, its vacuum level, so a change of binding energy between faces includes that of their potentials, and spectra wouldn't show it as it stands. Members can differ in their site and coverage, and their own records have the known errors."], "members": [{"member": "bare Ru(0001)", "note": "3d5/2 of surface Ru bonded to H and 9 Ru; its sort is unchecked against measurements", "r²SCAN": -0.32, "RPBE": -0.33, "PBEsol": -0.29}, {"member": "Ru(0001), with a quarter layer of O in hcp hollows (2×2)", "note": "3d5/2 of surface Ru bonded to H and 9 Ru, and to Si of the species; its sort is unchecked against measurements", "r²SCAN": -0.4, "RPBE": -0.37, "PBEsol": -0.36}], "agreement": {"margin": 0.1, "all methods": {"on_each_member's_sign": {"agree": 2, "disagree": 0}, "on_each_pair's_order": {"agree": 0, "disagree": 0, "too_close_to_tell": 1}}, "RPBE against r²SCAN": {"on_each_member's_sign": {"agree": 2, "disagree": 0}, "on_each_pair's_order": {"agree": 0, "disagree": 0, "too_close_to_tell": 1}, "mean_difference": 0.01, "mean_absolute_difference_as_percent_of_the_mean_size": 5.6, "mean_absolute_difference_in_changes_between_members_as_percent_of_their_mean_size": null}, "PBEsol against r²SCAN": {"on_each_member's_sign": {"agree": 2, "disagree": 0}, "on_each_pair's_order": {"agree": 0, "disagree": 0, "too_close_to_tell": 1}, "mean_difference": 0.035, "mean_absolute_difference_as_percent_of_the_mean_size": 9.7, "mean_absolute_difference_in_changes_between_members_as_percent_of_their_mean_size": null}}}]}